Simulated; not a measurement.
{"formula": "CuScOSe", "space_group": "P4/nmm", "property": "orbital make-up of the electronic states", "method": {"name": "r²SCAN, with Löwdin's projections of the states", "program": "our DFT code", "known_error": "In our tests on 61 crystals, our DFT code and VASP agreed within 0.05 eV on a centre and 1 point on a share nine times in ten, but another choice of orbitals often changes a share by 10 to 60% of itself, and typically moves a centre by 0.1 eV, or by 0.3 for an early metal's d and 0.7 for a metal's p."}, "notes": ["Our DFT code projects the states on free atoms' orbitals, made orthogonal by Löwdin's method, and our own script averages over energy, so counts and shares are approximate.", "A shell's centre is the mean energy of the middle 80% of its filled states, over all its element's atoms, and its marks are the means around their 10% and 90% points. Its count includes its share of the bonds, so a formally empty shell has one too.", "What a shell has below the lowest energy that is counted, as in the 2s bands of N, O and F, is left out, so its count can be short.", "Energies are from the valence-band top, and states are counted down to −12 eV. A shell may have gaps between its marks, so its centre is a mean and needn't be a level. Weight in a distant band can pull a mark far out, and the centre too.", "The shares of the highest filled and the lowest empty state are means over any states that are degenerate with them. Those within 0.3 eV can differ, since a flatter band nearby can outweigh that state.", "The rest of the states lies in shells that aren't named, such as most elements' outer s, or in no orbital, as between the atoms. Most metals' empty p shells aren't projected on, so their neighbours' counts and shares take in part of that weight.", "The d shell of Sc is wide enough to take in part of the neighbours' states, so its weight in the filled states can be too high.", "These states are calculated without spin–orbit coupling, which would split Se 4p.", "The remaining notes are on the crystal's structure and ground state.", "r²SCAN puts Cu's and Ag's filled d levels too high, so such a compound's gap is typically 0.6 to 1.1 eV too narrow, and can close."], "values": {"filled_shells": {"Cu 3d": {"electrons_per_atom": 9.8, "centre_eV": -2.24, "lower_mark_eV": -3.9, "upper_mark_eV": -0.9}, "Sc 3d": {"electrons_per_atom": 1.3, "centre_eV": -4.72, "lower_mark_eV": -6.4, "upper_mark_eV": -1.4}, "O 2p": {"electrons_per_atom": 4.9, "centre_eV": -4.87, "lower_mark_eV": -6.4, "upper_mark_eV": -3.4}, "Se 4p": {"electrons_per_atom": 4.9, "centre_eV": -3.62, "lower_mark_eV": -6.0, "upper_mark_eV": -0.7}}, "shares_within_0.3_eV_of_the_valence_band_top_percent": {"Se 4p": 54, "Cu 3d": 34, "Sc 3d": 7, "O 2p": 2, "the rest": 2}, "shares_within_0.3_eV_of_the_conduction_band_bottom_percent": {"Sc 3d": 80, "Cu 3d": 3, "O 2p": 2, "Se 4p": 2, "the rest": 13}, "shares_of_the_highest_filled_state_percent": {"Se 4p": 58, "Cu 3d": 32, "Sc 3d": 4, "O 2p": 4, "the rest": 1}, "shares_of_the_lowest_empty_state_percent": {"Sc 3d": 77, "Cu 3d": 4, "O 2p": 3, "the rest": 17}}, "structure": {"origin_choice": 2, "cell": {"a": 3.68, "c": 8.712}, "sites": [["Cu", "2a", 0.75, 0.25, 0], ["Sc", "2c", 0.25, 0.25, 0.3852], ["O", "2b", 0.75, 0.25, 0.5], ["Se", "2c", 0.25, 0.25, 0.8054]], "relaxed_in": "r²SCAN", "starting_structure": "a calculated one from the Open Quantum Materials Database"}, "ground_state": {"method": "r²SCAN", "program": "our DFT code", "energy_above_hull_meV_per_atom": 61, "magnetic_order": "none"}, "run_times": {"this_property": ["Our DFT code, r²SCAN single point with density of states (8 atoms, 147 k-points, 1,575-point k-mesh for the density of states): 22 s on 4 vCPUs (AMD EPYC)."]}}